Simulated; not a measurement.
{"reaction": "GaMe2(SH) → GaMe2 + SH", "what": "Loss of SH from dimethyl(sulfanyl)gallium as a radical, in the gas", "ligands": {"Me": "methyl", "SH": "sulfanyl"}, "about": "Each species is calculated as one uncharged molecule in vacuum, in its lowest form found, whatever its form in a real solid, liquid or vapour. Molecules are chosen to fill series, and some have never been made.", "series": ["Loss of SH from MMe2(SH) as a radical, in the gas", "Loss of X from GaMe2X as a radical, in the gas", "Loss of SH from Ga(SH)Z2 as a radical, in the gas"], "method": {"program": "The DFT code, in Gaussian basis sets, with all electrons and scalar relativity (X2C).", "structures": "Shapes, conformers and spins were searched with the learned potential OrbMol-v2. The lowest few of each spin were then relaxed in PBE0-D3(BJ), which also gave the harmonic vibrations. That used x2c-TZVPPall on C and H, and the energies' basis on other atoms.", "energies": "Single points on those structures, each with a search for lower electronic states, in x2c-TZVPPall (quadruple zeta from K on) with added diffuse functions, and with no counterpoise correction. Open shells are unrestricted, and so is a singlet where that lowers it. Each species has the spin that is lowest in ωB97M-V, which is the main method. ωB97M(2) is a double hybrid.", "CCSD(T)": "On restricted Hartree–Fock orbitals, in x2c-TZVPPall, plus MP2's change on going to x2c-QZVPPall with added diffuse functions. Hf to Hg instead have cc-pwCVTZ-PP and cc-pwCVQZ-PP, with core potentials. The valence is correlated, with any shells just under it, and the rest is frozen. It isn't extrapolated to a complete basis.", "thermal_terms": "An ideal gas at 1 bar, of rigid rotors with PBE0-D3(BJ)'s unscaled harmonic vibrations. The entropy of modes under about 100 cm⁻¹ is damped by Grimme's formula. Only one conformer counts, so entropies and free energies of floppy molecules are rough. All the methods share these terms, and the spin–orbit shift.", "charges_and_bond_orders": "Intrinsic charges and spin populations come from the DFT code's own form of intrinsic atomic orbitals, and bond orders are Wiberg–Mayer indices in similar orbitals.", "spin_orbit_coupling": "Only degenerate radicals' first-order lowering is counted, from their PBE0 orbitals, or for a free atom from the DFT code's built-in PBE atom."}, "check_against_measurements": "This reaction counts as unchecked, as the check had too few cases like it. On 36 measured main-group bond enthalpies (nearly all to H, halogens or alkyls, and none of them to Ga or In), ωB97M-V is off by a mean of 10 kJ/mol (3.1%), and passes the marks that were set beforehand.", "check_of_the_search": "Of 139 random reactions that were searched again, with 2.5 times the effort and other random starts, 0 of 263 species and 2 of 32 saddles came out over 4 kJ/mol lower. The largest fall in a barrier was 41 kJ/mol (13%). The reaction enthalpies moved by a mean of 0.1 kJ/mol (0.04%). That leaves out 1 whose repeat hadn't ended.", "products_less_reactants": {"enthalpy_at_298_K_kJ_per_mol": {"ωB97M-V": 372.4, "PBE0-D3(BJ)": 369.3, "r²SCAN-D4": 366.3, "ωB97M(2)": 377.1, "CCSD(T)": 374.9}, "agreement": "The 5 values agree on its sign. They span 11 kJ/mol, or 3% of ωB97M-V's.", "its_parts_kJ_per_mol": {"ωB97M-V electronic energy": 384.0, "spin–orbit shift": -2.3, "PBE0-D3(BJ) zero-point energy": -13.3, "heating to 298 K": 3.9}, "PBE0-D3(BJ)_entropy_at_298_K_J_per_mol_K": 144, "ωB97M-V_Gibbs_energy_at_1_bar_kJ_per_mol": {"298 K": 329, "500 K": 300, "700 K": 271}, "D3(BJ)_dispersion's_part_of_PBE0's_value_kJ_per_mol": 5.9}, "the_broken_bond_in_PBE0-D3(BJ)": {"ligand": "SH", "distances_Å": {"Ga–S": 2.211}, "bond_order": 1.09, "relaxed_force_constant_N_per_m": 195, "ligand's_intrinsic_charge_e": -0.24, "ligand's_Bader_charge_e": -0.51, "electronic_energy_to_part_the_unrelaxed_fragments_kJ_per_mol": 384, "their_relaxation_afterwards_kJ_per_mol": {"the rest": -4, "the ligand": 0}}, "ceilings_on_the_rate": {"method": "A rough ceiling, as no path was searched: the equilibrium constant, times the rate at which the two products would rejoin if every collision of hard spheres 5 Å across did so, and at most kT/h. A barrier to rejoining, a change of spin or the need to line up makes the real rate lower, perhaps by powers of ten. It's the forward rate alone, in the high-pressure limit, so a small molecule at a reactor's pressure can be far slower, and a surface far faster. The rates aren't checked against measurements, and an error of 10 kJ/mol changes one 8-fold at 300 °C. The methods share their entropies, whose error can be tenfold too, and isn't in the spread.", "200 °C": {"log10_of_the_rate_per_s": {"ωB97M-V": -23.7, "PBE0-D3(BJ)": -23.3, "r²SCAN-D4": -23.0, "ωB97M(2)": -24.2, "CCSD(T)": -23.9}, "spread_across_methods_in_powers_of_ten": 1.2, "in_ωB97M-V": {"set_by": "the products' parting", "ΔH_kJ_per_mol": 372, "log10_of_the_prefactor_of_exp(−ΔH/RT)_per_s": 17.4}}, "300 °C": {"log10_of_the_rate_per_s": {"ωB97M-V": -16.5, "PBE0-D3(BJ)": -16.2, "r²SCAN-D4": -16.0, "ωB97M(2)": -16.9, "CCSD(T)": -16.7}, "spread_across_methods_in_powers_of_ten": 1.0, "in_ωB97M-V": {"set_by": "the products' parting", "ΔH_kJ_per_mol": 372, "log10_of_the_prefactor_of_exp(−ΔH/RT)_per_s": 17.4}}, "400 °C": {"log10_of_the_rate_per_s": {"ωB97M-V": -11.5, "PBE0-D3(BJ)": -11.3, "r²SCAN-D4": -11.0, "ωB97M(2)": -11.9, "CCSD(T)": -11.7}, "spread_across_methods_in_powers_of_ten": 0.8, "in_ωB97M-V": {"set_by": "the products' parting", "ΔH_kJ_per_mol": 371, "log10_of_the_prefactor_of_exp(−ΔH/RT)_per_s": 17.3}}}, "species": [{"species": "GaMe2(SH)", "name": "dimethyl(sulfanyl)gallium", "formula": "C2H7GaS", "spin": "singlet", "starts_relaxed": {"by the learned potential": 24, "by DFT, until clearly higher": 1}, "in_PBE0-D3(BJ)": {"bonds_to_the_centre": [{"ligand": "Me", "count": 2, "distances_Å": {"Ga–C": 1.952}, "bond_order": 0.88, "relaxed_force_constant_N_per_m": 236, "ligand's_intrinsic_charge_e": -0.29}, {"ligand": "SH", "count": 1, "distances_Å": {"Ga–S": 2.211}, "bond_order": 1.09, "relaxed_force_constant_N_per_m": 195, "ligand's_intrinsic_charge_e": -0.24}], "angles_degrees": {"C–Ga–C": [128], "C–Ga–S": [115, 117]}, "centre's_charge_e": {"intrinsic": 0.81, "Bader": 1.3}, "dipole_moment_D": 2.02, "highest_filled_level_eV": -7.31, "orbital_gap_eV": 6.69, "zero_point_energy_kJ_per_mol": 212.5, "entropy_at_298_K_J_per_mol_K": 374, "strongest_harmonic_infrared_bands_[cm⁻¹,km/mol]": [[381, 37], [552, 23], [604, 38], [735, 39], [784, 74]], "atoms_Å": "Ga 0.000 0.000 0.000; C -1.691 -0.909 0.356; H -2.518 -0.447 -0.185; H -1.629 -1.962 0.080; H -1.910 -0.858 1.425; C 0.262 1.753 -0.813; H 0.050 1.695 -1.883; H -0.426 2.483 -0.382; H 1.284 2.109 -0.684; S 1.859 -1.047 0.580; H 1.242 -2.145 1.044"}}, {"species": "GaMe2", "name": "dimethylgallium", "formula": "C2H6Ga", "spin": "doublet", "⟨S²⟩_in_ωB97M-V": 0.752, "starts_relaxed": {"by the learned potential": 16, "by DFT, until clearly higher": 1}, "in_PBE0-D3(BJ)": {"bonds_to_the_centre": [{"ligand": "Me", "count": 2, "distances_Å": {"Ga–C": 1.987}, "bond_order": 0.91, "relaxed_force_constant_N_per_m": 194, "ligand's_intrinsic_charge_e": -0.29}], "angles_degrees": {"C–Ga–C": [119]}, "centre's_charge_e": {"intrinsic": 0.59, "Bader": 0.81}, "centre's_intrinsic_spin_population": 0.76, "dipole_moment_D": 0.6, "highest_filled_level_eV": -4.92, "orbital_gap_eV": 3.0, "zero_point_energy_kJ_per_mol": 183.1, "entropy_at_298_K_J_per_mol_K": 323, "strongest_harmonic_infrared_bands_[cm⁻¹,km/mol]": [[501, 15], [542, 47], [774, 46], [3034, 21], [3117, 23]], "atoms_Å": "Ga 0.000 0.000 0.000; C -1.288 1.513 0.033; H -2.284 1.221 0.361; H -0.901 2.288 0.702; H -1.352 1.936 -0.973; C 1.880 0.365 -0.533; H 2.501 -0.528 -0.547; H 2.306 1.087 0.170; H 1.880 0.819 -1.527"}}, {"species": "SH", "name": "sulfanyl radical", "formula": "HS", "smiles": "[SH]", "spin": "doublet", "⟨S²⟩_in_ωB97M-V": 0.753}], "run_times": ["search over shapes, conformers and spins, with the learned potential OrbMol-v2, 3 runs (2 to 11 atoms): 11 to 27 s each on 4 vCPUs (AMD EPYC, Intel Xeon).", "PBE0-D3(BJ) relaxations and vibrations, in the DFT code, 3 runs (2 to 11 atoms): 5 to 97 s each on 4 vCPUs (AMD EPYC).", "single points in four functionals, with PBE0's charges and bond orders, in the DFT code, 3 runs (2 to 11 atoms): 8 to 61 s each on 4 vCPUs (AMD EPYC).", "CCSD(T) in a triple-zeta basis, and MP2 in a quadruple-zeta one, in the DFT code (11 atoms): 25 s on 16 vCPUs (AMD EPYC).", "CCSD(T) in a triple-zeta basis, and MP2 in a quadruple-zeta one, in the DFT code (9 atoms): 42 s on 8 vCPUs (AMD EPYC).", "CCSD(T) in a triple-zeta basis, and MP2 in a quadruple-zeta one, in the DFT code (2 atoms): 4 s on 4 vCPUs (AMD EPYC).", "PBE0-D3(BJ) single points of the two unrelaxed fragments, in the DFT code (9 atoms): 7 s on 4 vCPUs (AMD EPYC)."]}